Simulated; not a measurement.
{"formula": "Sr2CaO3", "space_group": "P-3m1", "property": "point defect", "of": {"defect": "F on O's site", "site": ["O", "2d", "1/3", "2/3", 0.8459]}, "method": {"name": "r²SCAN supercell at one k-point, searched from several starting structures in PBEsol, corrected for its size, and set against HSE06's band edges", "program": "VASP 6.6.1, with our DFT code for the band edges and the permittivity, and pydefect 0.10.1 for the correction"}, "notes": ["Charges from +1 to −1 were calculated, in a supercell of 54 atoms whose images lie 10.7 Å apart. There, at one mean-value k-point, away from Γ, VASP relaxed eleven defect structures with PBEsol, and then, with r²SCAN, the best at each charge that the defect held. A relaxation stops, often at its first step in the second functional, once it is predicted to gain under 4 meV more in the first or 8 meV in the second, and that gain is counted. One that runs out of steps may have up to 50 meV left. The size correction (after Kumagai and Oba) uses a static permittivity of 16.2 to 16.4 by axis. Of two sites it is on the one that is lowest at a charge of +1, by 0.02 eV in PBEsol. Its other charges were started only there, and on another site its levels may differ.", "The remaining notes are on the crystal's structure and ground state.", "The gap in r²SCAN is typically 20 to 30% too narrow, by our tests."], "caution": "Some of these results are doubtful; see the notes after them.", "structure": {"cell": {"a": 3.561, "c": 8.746}, "sites": [["Sr", "2d", "1/3", "2/3", 0.327], ["Ca", "1a", 0, 0, 0], ["O", "1b", 0, 0, 0.5], ["O", "2d", "1/3", "2/3", 0.8459]], "relaxed_in": "r²SCAN", "starting_structure": "a calculated one from the Open Quantum Materials Database"}, "values": {"host_band_gap_eV": 4.87, "stable_charges": [1, 0], "transition_levels": [{"charges": "+1/0", "above_valence_band_eV": 4.84, "below_conduction_band_eV": 0.03, "kind": "shallow donor"}], "formation_energy_with_fermi_level_at_valence_band_top_eV": {"+1": -3.5, "0": 1.34}, "formation_energy_with_fermi_level_in_mid_gap_eV": -1.07, "growth_for_these_energies": {"favours_the_defect": "most", "chemical_potentials_from_elements_at_0_K_eV": {"F": -6.36, "O": -5.95}, "in_equilibrium_with": ["the phases into which the crystal would decompose, in its place", "elemental Sr", "solid SrO from the Materials Project", "solid SrF₂ from the Materials Project"]}}, "ground_state": {"method": "r²SCAN", "program": "our DFT code", "energy_above_hull_meV_per_atom": 25, "magnetic_order": "none"}, "notes_on_the_results": {"notes": ["Aligned by the mean electrostatic potential, HSE06's valence-band top lies 0.74 eV below r²SCAN's, and its conduction-band bottom 0.32 eV above r²SCAN's, whose gap is 3.81 eV with the supercell's settings. Unless it is said below, a deep level stays put while those edges move, so its depth changes by that edge's shift.", "The level (+1/0) is shallow: no deeper state of its electron was found by a search that began in PBEsol, and a hydrogen-like model with a calculated band mass of 0.53 free-electron masses binds it by roughly 0.027 eV.", "At a charge of +1, it has 3 Ca at 2.58 Å and 3 Sr at 2.63 Å, where O had 3 Ca at 2.46 Å and 3 Sr at 2.55 Å.", "These energies put the crystal 25 meV per atom above its competing phases of other formulas, which is within the functional's error, so it is taken as level with them, which narrows the chemical potentials' range or fixes them.", "At a charge of −1 the extra electrons spread widely from each of the search's usual starting structures that settled in PBEsol, whose conduction band lies too low. So four distorted starting structures were relaxed again at a k-point where that band lies 0.38 eV higher. None gave a settled structure with those electrons localised in the gap. A DX centre isn't ruled out.", "F₂ and O₂ are taken as no richer than at 1000 K and 1 bar, and all else is at 0 K. With the Fermi level less than 3.50 eV above the valence-band top its energy is below zero, so it would form until it had pushed the Fermi level back.", "Only the nearest neighbours are listed, so longer bonds may be left out. HSE06 often makes so wide a gap too narrow, by a few tenths of an eV or, in the widest, by over 2 eV, so levels may lie further from one edge or both than is given, and one just inside the true gap may be missed. The edges' error also passes into the formation energies of charged states, and of those with a shallow or localised carrier."], "on_the_method": {"known_error": "Twenty donors' levels were 0.15 eV from measured ones on average, but the seven deeper than 0.1 eV were 0.4 off and the worst 1.4; formation energies were 0.5 eV off for Schottky and Frenkel pairs, nearly all in halides, and a like calculation of neutral oxygen vacancies was 0.8 eV off."}}, "run_times": {"this_property": ["Our DFT code, r²SCAN single point (6 atoms, 144 k-points): 5 s on 4 vCPUs (AMD EPYC).", "Our DFT code, HSE06 single point with band energies (6 atoms, 81 k-points, bands at 1 k-point): 13 s on 16 vCPUs (AMD EPYC).", "Our DFT code, r²SCAN single point with band energies (6 atoms, 243 k-points, bands at 4 k-points): 5 s on 4 vCPUs (AMD EPYC).", "Our DFT code, r²SCAN DFPT Γ-point phonons, permittivity and Born charges with their ground state (6 atoms, 144 k-points, further k-points of its own for the field's response): 26 s on 4 vCPUs (AMD EPYC).", "pydefect, finite-size charge corrections, 10 runs: 2 to 3 s each on 4 vCPUs (AMD EPYC), summing to 22 s.", "Its runs, timed or not, include those on the perfect crystal, and any on an element, but not those behind its hull of competing phases."]}}